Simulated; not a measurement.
{"compound": "C8H22Cl2N2Si3", "formula": "C8H22Cl2N2Si3", "g_per_mol": 301.4, "smiles": "C[Si](C)(C)N1CCN([Si](C)(C)C)[Si]1(Cl)Cl", "crystal": "The start is a measured structure (at 153 K, Böhme et al., 2007, doi:10.1107/S0108270107045969; COD 2016251). As it's used here, it's in Pbcn and is made of molecules, with 4 C8H22Cl2N2Si3 in a primitive cell.", "method": "Plane-wave PAW DFT in VASP 6.6.1, at 520 eV, without spin–orbit coupling. rev-vdW-DF2 relaxed the crystal, with its cell and in its starting symmetry unless a mode at Γ proved clearly unstable, and the free molecule. r²SCAN-D4, r²SCAN+rVV10 and, in all but the dearest crystals, PBE0-D4 are single points on those structures. The compound is taken to stay this crystal and to evaporate whole: melting, other crystal forms, the loss of a ligand and decomposition weren't calculated, so a value doesn't show that it can be sublimed. Each molecule is in a cube that keeps it over 9 Å from its images, with a dipole correction. The crystal's k-mesh is 3×2×1 for its energies, in a primitive cell of 6.7×13.4×17.4 Å, and repeats over at least 10.5 Å for its relaxation. PBE0's exact exchange is cut off at 7 Å in both phases. No larger or smaller molecule was tried in the vapour. Its vibrations weren't calculated, so it has no vapour pressure, and the crystal's stability is untested.", "known_errors": ["In a check against measurements, rev-vdW-DF2 met our marks for enthalpies and temperatures, but missed our mark for changes between like compounds. They're mostly halides, carbonyls, cyclopentadienyls and β-diketonates, with no amide or alkoxide. Some vibrations, single points and gases' shapes were redone after its first scores.", "On 69 measured crystals the enthalpy's mean error was 13% in rev-vdW-DF2, 13% in r²SCAN-D4, 19% in r²SCAN+rVV10 and 11% in PBE0-D4, with biases of +8%, +3%, +17% and +3%. Part of that is the measurements', as two of one compound differ by 13% on average, in the 39 that have several. In rev-vdW-DF2 the change between 92 like pairs was off by 14 kJ/mol (81% of its mean size), with the right sign in 40 of the 53 changes of 10 kJ/mol or more.", "On 29, the kelvins at which a measured pressure is reached were off by 8%, 12%, 8% and 12%, in that order of methods, and the pressures by a mean 1.0, 1.6, 1.0 and 1.7 powers of ten. For the 16 metal-organics, hypothetical packings included, log10 of the calculated pressure over the measured one averaged +1.2, +1.9, +0.1 and +2.4, and 9 M(acac)3's entropies of sublimation were 12 to 20% too high, which r²SCAN+rVV10's high enthalpies offset.", "Hypothetical packings were off by 24% in 25 enthalpies and 15% in 6 temperatures, in rev-vdW-DF2. The worst temperature, ZrBr4's, was off by -44%.", "A second DFT program, our DFT code, repeated 44 early crystals' static energies on the same structures. It differed by a mean 1.5% in r²SCAN+rVV10, but was always lower in rev-vdW-DF2: by 4 to 7% for compounds with carbon, and by up to 18% for halides.", "In small crystals, 680 eV (six tested) or finer grids (five) moved the static energies by 0.6% at most. Another 3 Å on the least vacuum and the mesh's least repeat (eleven) moved them by up to 0.3%, or 2% in SbI3. A larger cell for the vibrations moved six crystals' entropies by up to 1.6%, and their lowest optical modes by up to 7%, but in 39 whose first cell had forces of over 0.04 eV/Å it moved the entropy by up to 6%, and in 17 of those a low mode by 10 to 58%. ", "For a random 30 early molecules of over 35 atoms, a longer search of the gas's shapes, from another seed, gained at most 0.6 kJ/mol (0.3% of the static energy). "], "spin": {"net_unpaired_electrons": "0", "about": "No other spin of the crystal's own molecule was calculated."}, "sublimation": [{"change": "C8H22Cl2N2Si3, crystal → C8H22Cl2N2Si3, gas", "static_energy_kJ_per_mol": {"rev-vdW-DF2": 109.6, "r²SCAN-D4": 96.4, "r²SCAN+rVV10": 107.1, "PBE0-D4": 98.1, "range": "13.2 kJ/mol, 13% of their mean size"}, "enthalpy_at_298_K_kJ_per_mol_guessed_as_2RT_less": {"rev-vdW-DF2": 104.7, "r²SCAN-D4": 91.4, "r²SCAN+rVV10": 102.1, "PBE0-D4": 93.2, "range": "13.3 kJ/mol, 14% of their mean size"}}], "parts_of_the_first_static_energy_kJ_per_mol": {"parting_the_rigid_molecules_in_rev-vdW-DF2": 112.3, "their_relaxing_in_the_gas_in_rev-vdW-DF2": -2.6, "the_D4_term_of_r²SCAN-D4": 65.3, "the_D4_term_of_PBE0-D4": 107.7}, "in_rev-vdW-DF2": {"mean_bonds_Å": {"measured": {"Si–Cl": 2.056, "Si–N": 1.714, "Si–C": 1.861}, "relaxed_crystal": {"Si–Cl": 2.082, "Si–N": 1.73, "Si–C": 1.877}, "gas": {"Si–Cl": 2.071, "Si–N": 1.733, "Si–C": 1.877}}, "crystal": {"density_g_per_cm3": 1.28, "short_contacts_between_molecules_Å": {"Cl···H": 2.88, "Si···H": 3.26, "H···H": 2.28}, "space_group": "Pbcn", "hall_symbol": "-P 2n 2ab", "cell_Å_and_degrees": [6.711, 13.393, 17.408, 90.0, 90.0, 90.0], "fractional_sites": "Cl 0.6909 0.5714 0.3063; Si 0.5000 0.4731 0.2500; Si 0.7807 0.4064 0.1128; N 0.6225 0.3908 0.1924; C 0.5429 0.2894 0.2090; C 0.8189 0.5439 0.0982; C 0.0236 0.3419 0.1326; C 0.6564 0.3487 0.0270; H 0.6628 0.2333 0.2047; H 0.4253 0.2694 0.1672; H 0.6766 0.5836 0.0899; H 0.9114 0.5567 0.0467; H 0.8969 0.5775 0.1474; H 0.0918 0.3709 0.1858; H 0.1304 0.3538 0.0853; H 0.0038 0.2606 0.1393; H 0.6321 0.2679 0.0353; H 0.5099 0.3836 0.0166; H 0.7465 0.3579 0.9745"}, "gas": {"C8H22Cl2N2Si3": {"search": "The learned potential OrbMol-v2 relaxed 16 shaken starts, with any groups turned, and no other isomer tried. DFT relaxed the shape that it has in the crystal's start, and the potential's lowest. They ended within 0.3 kJ/mol.", "dipole_D": 2.6, "structure_Å": "Cl 1.750 -0.029 -1.592; Cl 1.077 1.873 0.963; Si 0.359 0.234 -0.080; Si -1.972 1.639 -1.678; Si 1.255 -2.107 1.837; N -1.240 0.409 -0.661; N 0.120 -1.140 0.910; C -2.096 -0.491 0.151; C -1.225 -1.677 0.588; C -3.032 0.797 -2.980; C -3.051 2.755 -0.618; C -0.605 2.631 -2.487; C 2.862 -1.158 1.985; C 0.527 -2.433 3.538; C 1.539 -3.742 0.954; H -2.957 -0.847 -0.440; H -2.487 0.035 1.044; H -1.668 -2.171 1.469; H -1.168 -2.421 -0.230; H -2.424 0.125 -3.606; H -3.501 1.545 -3.641; H -3.845 0.202 -2.534; H -3.846 2.188 -0.106; H -3.542 3.529 -1.230; H -2.451 3.263 0.154; H 0.049 3.114 -1.745; H 0.024 2.007 -3.139; H -1.050 3.426 -3.107; H 2.730 -0.209 2.526; H 3.299 -0.929 1.000; H 3.595 -1.765 2.541; H 1.220 -3.033 4.148; H -0.423 -2.988 3.484; H 0.337 -1.488 4.071; H 2.234 -4.383 1.521; H 1.969 -3.577 -0.046; H 0.601 -4.307 0.828"}}}, "run_times": ["r²SCAN single point on a molecule, to choose its spin, in VASP (37 atoms): 131 s on 16 vCPUs (AMD EPYC).", "rev-vdW-DF2 relaxation of a crystal and its cell in VASP (148 atoms): 564 s on 16 vCPUs (AMD EPYC).", "single points on a crystal, up to r²SCAN+rVV10, in VASP (148 atoms): 567 s on 16 vCPUs (AMD EPYC).", "single points on a crystal, up to PBE0, in VASP (148 atoms): 6,318 s on 16 vCPUs (AMD EPYC).", "rev-vdW-DF2 single point on a molecule in its crystal's shape, in VASP (37 atoms): 114 s on 16 vCPUs (AMD EPYC).", "a search of a molecule's shapes, with the learned potential OrbMol-v2 (37 atoms): 40 s on 8 vCPUs (Intel Xeon).", "rev-vdW-DF2 relaxation of a molecule in VASP, 2 runs (37 atoms): 328 to 421 s each on 16 vCPUs (AMD EPYC, Intel Xeon).", "single points on a molecule, up to r²SCAN+rVV10, in VASP (37 atoms): 318 s on 16 vCPUs (AMD EPYC).", "single points on a molecule, up to PBE0, in VASP (37 atoms): 149 s on 16 vCPUs (AMD EPYC)."]}